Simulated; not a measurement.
{"formula": "(NH4)2HPO3·H2O", "space_group": "P2_1/c", "property": "orbital make-up of the electronic states", "method": {"name": "r²SCAN+rVV10, with Löwdin's projections of the states", "program": "our DFT code", "known_error": "In our tests on 61 crystals, our DFT code and VASP agreed within 0.05 eV on a centre and 1 point on a share nine times in ten, but another choice of orbitals often changes a share by 10 to 60% of itself, and typically moves a centre by 0.1 eV, or by 0.3 for an early metal's d and 0.7 for a metal's p."}, "notes": ["Our DFT code projects the states on free atoms' orbitals, made orthogonal by Löwdin's method, and our own script averages over energy, so counts and shares are approximate.", "A shell's centre is the mean energy of the middle 80% of its filled states, over all its element's atoms, and its marks are the means around their 10% and 90% points. Its count includes its share of the bonds, so a formally empty shell has one too.", "What a shell has below the lowest energy that is counted, as in the 2s bands of N, O and F, is left out, so its count can be short.", "Energies are from the valence-band top, and states are counted down to −12 eV. A shell may have gaps between its marks, so its centre is a mean and needn't be a level. Weight in a distant band can pull a mark far out, and the centre too.", "The shares of the highest filled and the lowest empty state are means over any states that are degenerate with them. Those within 0.3 eV can differ, since a flatter band nearby can outweigh that state.", "The remaining notes are on the crystal's structure and ground state.", "In a crystal of molecules, the gap in r²SCAN+rVV10 was typically 35 to 45% narrower than by G₀W₀ in our tests."], "caution": "Some of these results are doubtful; see the notes after them.", "structure": {"cell": {"a": 6.231, "b": 8.081, "c": 12.545, "beta": 99.61}, "sites": [["N", "4e", 0.181, 0.1933, 0.351], ["N", "4e", 0.2244, 0.6836, 0.4035], ["H", "4e", 0.044, 0.1213, 0.3245], ["H", "4e", 0.0671, 0.7212, 0.4082], ["H", "4e", 0.1756, 0.199, 0.8058], ["H", "4e", 0.1898, 0.2187, 0.4329], ["H", "4e", 0.2207, 0.5957, 0.3433], ["H", "4e", 0.2402, 0.56, 0.0512], ["H", "4e", 0.2941, 0.6359, 0.4778], ["H", "4e", 0.3152, 0.0726, 0.0999], ["H", "4e", 0.3127, 0.1197, 0.3413], ["H", "4e", 0.3157, 0.7173, 0.8825], ["H", "4e", 0.3976, 0.5617, 0.6859], ["P", "4e", 0.2869, 0.0661, 0.6301], ["O", "4e", 0.1579, 0.0225, 0.7197], ["O", "4e", 0.207, 0.2276, 0.5734], ["O", "4e", 0.3652, 0.5426, 0.6078], ["O", "4e", 0.4676, 0.5633, 0.8317]], "relaxed_in": "r²SCAN+rVV10", "starting_structure": "a calculated one from the Materials Project"}, "values": {"filled_shells": {"N 2p": {"electrons_per_atom": 4.3, "centre_eV": -6.47, "lower_mark_eV": -7.1, "upper_mark_eV": -3.3}, "H 1s": {"electrons_per_atom": 0.5, "centre_eV": -6.3, "lower_mark_eV": -7.4, "upper_mark_eV": -2.1}, "P 3p": {"electrons_per_atom": 1.5, "centre_eV": -4.66, "lower_mark_eV": -7.3, "upper_mark_eV": -3.0}, "O 2p": {"electrons_per_atom": 5.0, "centre_eV": -2.17, "lower_mark_eV": -6.2, "upper_mark_eV": -0.4}}, "shares_within_0.3_eV_of_the_valence_band_top_percent": {"O 2p": 95, "N 2p": 3, "H 1s": 1, "the rest": 1}, "shares_within_0.3_eV_of_the_conduction_band_bottom_percent": {"H 1s": 49, "P 3p": 5, "O 2p": 4, "the rest": 41}, "shares_of_the_highest_filled_state_percent": {"O 2p": 94, "N 2p": 4, "the rest": 1}, "shares_of_the_lowest_empty_state_percent": {"H 1s": 50, "P 3p": 6, "O 2p": 4, "the rest": 40}}, "ground_state": {"method": "r²SCAN+rVV10", "program": "our DFT code", "energy_above_hull_meV_per_atom": 16, "magnetic_order": "none"}, "notes_on_the_results": {"notes": ["The rest of the states lies in shells that aren't named, such as most elements' outer s, or in no orbital, as between the atoms. At the conduction-band bottom it is so large that the named shells are a poor description."]}, "run_times": {"this_property": ["Our DFT code, r²SCAN+rVV10 single point with density of states (72 atoms, 36 k-points, 315-point k-mesh for the density of states): 1.8 min on 16 vCPUs (AMD EPYC)."]}}